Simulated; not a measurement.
{"formula": "SrBrF", "space_group": "P4/nmm", "property": "band gap under pressure", "method": {"name": "r²SCAN, from cells of slightly less and more volume with the shape and atoms relaxed, at 0 K", "program": "dft", "known_error": "In our tests of r²SCAN on nine mostly stiff crystals without moments, the gap's dE/d ln V was on average 1.0 eV from the measured one and its dE/dP 7 meV per GPa, though a soft crystal's error per GPa can be many times that."}, "notes": ["The remaining notes are on the crystal's structure and ground state.", "The gap of a halide in r²SCAN is typically 25 to 35% too narrow, by our tests."], "values": {"gap_slope_with_pressure_meV_per_GPa": -63.7, "gap_slope_with_log_volume_eV": 2.56, "least_direct_gap_slope_with_log_volume_eV": 2.56, "hydrostatic_bulk_modulus_GPa": 40.2}, "measured": ["The measured bulk modulus is 52 ± 6 GPa (quoted by Kanchana et al., Journal of Physics: Condensed Matter, 2003).", "Crystals usually soften as they warm, so a modulus that is measured at room temperature tends to lie below the true one at 0 K.", "Measured: bulk modulus 51 GPa."], "structure": {"origin_choice": 2, "cell": {"a": 4.218, "c": 7.408}, "sites": [["Sr", "2c", 0.25, 0.25, 0.1836], ["Br", "2c", 0.25, 0.25, 0.65], ["F", "2a", 0.75, 0.25, 0]], "relaxed_in": "r²SCAN", "starting_structure": "a calculated one from the Materials Project"}, "ground_state": {"method": "r²SCAN", "program": "dft", "energy_above_hull_meV_per_atom": 0, "band_gap_eV": 5.85, "magnetic_order": "none"}, "notes_on_the_results": {"notes": ["With 2% less and more volume (steps of 0.02 in ln V), and the shape and atoms relaxed, the pressure changes by +0.88 and −0.72 GPa, which is a bulk modulus of 40.2 GPa. Each 1% of volume changes a by 0.15% and c by 0.70%.", "The r²SCAN gap changes by −49 meV when squeezed and by +53 meV when stretched, so dE/d ln V is 2.56 eV and dE/dP is −63.7 meV per GPa.", "The gap stays direct, so the least direct gap has nearly the same slope."]}, "run_times": {"this_property": ["r²SCAN relaxation in a fixed cell, 7 runs (6 atoms, 294 k-points): from 8 s (1 step) to 16 s (4 steps) on 4 vCPUs (AMD EPYC), summing to 84 s.", "r²SCAN single point with band energies, 3 runs (6 atoms, 64 k-points): from 5 s (bands at 42 k-points) to 7 s (bands at 24 k-points) on 4 vCPUs (AMD EPYC), summing to 19 s.", "Together these used 6.9 vCPU-minutes."]}}